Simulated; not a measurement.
{"material": "amorphous SiO₂/largely crystalline HfO₂ with an oxide layer of 75% P and 25% Ga", "family": "dipole layers between amorphous silica and largely crystalline hafnia", "design": {"dopant": "P", "codopant": "Ga", "share": 25}, "added_cations_1e14_per_cm2": {"Ga": 1.81, "P": 5.44}, "method": "Learned potentials made this structure. NEP89 quenched the two films, and PET-MAD relaxed them, and then, with every mass set to 25 u, melted the middle of the stack at 5000 K, held it at 3200 K for 4.5 ps, cooled it to 1400 K in 9 ps and then to 100 K, and relaxed it. r²SCAN at 500 eV (PAW, Γ point, dipole correction) then relaxed it for up to 12 steps, towards 0.12 eV/Å. Atoms tagged 0 stayed where the potentials put them, and those tagged 2 moved as one body. The undoped stacks' and crystalline oxides' values were calculated beforehand in the DFT code, with the same PAW files. A threshold shift is the vacuum step of a blank, which is the same stack with a layer of HfO₂, less this stack's. In trials with P alone, no chain of bonds joined the silica to the hafnia in 3 of 16 cells. The shift of such a cell is that of two separate faces with the oxide between them, and not of a bonded gate stack.", "check_against_measurements": "This method missed its check: for six elements, differences between mean shifts were 0.32 V off, where 0.25 was allowed and predicting no change gives 0.44. That supports a large change's direction, and not its size. The other quantities are unchecked. No measured shift was compared for Ga. No measured shift was compared for P.", "limits": "There is no silicon channel, gate metal or fixed charge, and the layer was put at the interface by hand. The potentials have no explicit long-range electrostatics. PET-MAD's energies favour large dipoles more than r²SCAN's do, so it probably exaggerates differences between layers. The slab's free faces can set its gap. The melt's height is fixed by an assumed volume for each oxide, which the added thickness mostly repeats.", "note": "This is one small glass. Its step scatters from glass to glass by 0.6 to 1.2 V, depending on the layer, so only the mean of many is a prediction. A state's shares are as the DFT code divides it among the atoms, and another division would give other shares.", "zero_of_the_shifts": "The blank only adds HfO₂ to HfO₂, which should shift nothing, yet its vacuum step lies 0.26 ± 0.05 V from that of the stack with no layer, for an unknown cause. So the zero of these shifts is unsure by about that much, and those from the blank were mostly more negative than the measured ones.", "threshold_shift_of_all_cells_V": {"mean": -0.287, "standard_error": 0.1, "cells": 124, "mean_from_the_stack_with_no_layer": -0.021}, "r2SCAN": {"vacuum_step_hafnia_less_silica_eV": -2.471, "slab_gap_eV": 4.095, "highest_filled_state_shares": {"Si": 0.03, "O": 0.95, "Hf": 0.0, "P": 0.0, "Ga": 0.02}, "lowest_empty_state_shares": {"Si": 0.0, "O": 0.4, "Hf": 0.6, "P": 0.0, "Ga": 0.0}, "threshold_shift_V": 0.619, "largest_force_left_eV_per_angstrom": 0.117, "dopants": {"Ga": {"effective_coordination_number": 3.98, "oxygen_bond_angstrom": 1.836, "share_of_its_oxygens_on_Si": 0.25, "share_of_its_oxygens_on_Hf": 0.0}, "P": {"effective_coordination_number": 3.93, "oxygen_bond_angstrom": 1.534, "share_of_its_oxygens_on_Si": 0.0, "share_of_its_oxygens_on_Hf": 0.65}}, "Si_O_Si_bridges": 47, "oxygens_on_one_Si": 2, "O_O_bonds": 0}, "structure_from_the_learned_potentials": {"cell_angstrom": [10.5, 10.5, 30.0], "elements": "Si Si Si O O O O O Si O O O O O O O O O Si O Si O O O Si O O O O O Si O Si O O Si Si O Si Si Si O O O Si O O O Si O O Si O Si Si O O O O O O O O Si O O O Si Si O Si Si Hf O O Hf Hf O Hf O O O O O O Hf O Hf O Hf Hf O O Hf Hf O O O O Hf O O Hf O O O O Hf Hf Hf O Hf O O O O O Hf O O O O O Hf O Hf Hf O Hf O O O Hf O Hf O O O O O Hf O O O O O P O P O O P O O O P O Ga O O O O O P O O Ga O P O", "tags": "10100011001001011011010010101011010110001111011001101101000110010101100012212221222112122222121212221112112111221111212111212122111122222121112111111111111111111111111111", "positions_angstrom": [[4.888, 8.109, 11.352], [5.356, 6.507, 5.896], [5.487, 1.686, 9.207], [4.18, 5.397, 5.735], [1.628, 4.806, 5.663], [1.114, 8.47, 7.83], [4.856, 2.688, 10.286], [4.896, 4.033, 12.487], [8.049, 5.33, 6.108], [6.78, 2.412, 8.561], [9.322, 1.27, 13.336], [6.089, 2.103, 6.044], [2.906, 4.525, 7.959], [3.548, 1.666, 12.327], [0.042, 10.028, 6.031], [8.74, 2.972, 11.417], [4.972, 6.71, 12.198], [6.75, 5.894, 5.302], [2.93, 5.599, 9.174], [5.731, 9.286, 12.087], [1.043, 8.726, 6.238], [5.476, 7.937, 9.845], [2.514, 9.02, 5.678], [9.442, 9.755, 8.364], [0.588, 1.752, 9.537], [4.476, 9.098, 7.582], [3.326, 8.482, 11.188], [7.927, 3.803, 6.616], [1.803, 10.208, 12.348], [8.487, 1.21, 6.813], [9.723, 4.068, 10.714], [2.038, 1.359, 10.177], [0.017, 8.71, 8.988], [10.454, 5.025, 11.835], [3.513, 2.834, 6.022], [2.085, 1.235, 11.819], [9.054, 1.381, 11.74], [0.571, 7.324, 5.577], [4.574, 1.642, 6.395], [4.758, 7.742, 8.416], [4.829, 2.524, 11.894], [10.064, 0.972, 10.536], [5.838, 0.321, 9.998], [6.041, 1.548, 12.351], [0.358, 5.767, 6.016], [0.325, 3.324, 9.773], [0.898, 9.173, 10.224], [5.62, 6.753, 7.478], [9.351, 6.058, 8.542], [1.586, 5.845, 10.047], [8.897, 4.986, 9.663], [4.083, 9.208, 6.001], [4.071, 5.204, 10.256], [1.285, 5.931, 11.655], [9.804, 0.37, 7.235], [9.664, 7.404, 9.364], [4.896, 7.964, 5.277], [0.142, 5.61, 7.637], [4.504, 1.344, 8.0], [7.966, 0.176, 11.525], [2.614, 5.375, 12.424], [0.369, 1.413, 7.94], [4.37, 0.25, 5.577], [4.147, 5.337, 11.871], [9.456, 5.36, 5.281], [1.104, 7.478, 12.154], [3.315, 7.041, 8.582], [1.778, 8.822, 11.516], [6.374, 0.167, 11.523], [8.207, 6.273, 7.428], [3.06, 4.377, 6.336], [7.349, 2.369, 7.024], [6.26, 4.727, 16.18], [9.926, 5.157, 24.667], [6.429, 7.964, 24.722], [8.346, 10.3, 20.518], [1.179, 9.115, 24.291], [9.928, 10.407, 24.668], [8.176, 3.865, 24.296], [6.358, 3.79, 17.81], [1.178, 7.646, 22.901], [1.176, 5.121, 22.709], [2.926, 5.158, 24.663], [2.56, 2.915, 14.858], [6.438, 0.614, 20.903], [2.928, 1.282, 23.193], [6.231, 1.191, 17.045], [8.179, 9.114, 24.296], [6.424, 2.715, 24.723], [6.426, 1.278, 23.198], [1.177, 3.866, 24.291], [8.175, 2.394, 22.909], [8.196, 0.977, 18.933], [2.928, 6.532, 23.193], [8.304, 5.109, 20.533], [4.686, 10.371, 22.71], [4.136, 6.036, 18.703], [2.928, 7.968, 24.718], [4.683, 5.122, 22.711], [4.678, 3.865, 24.293], [10.253, 4.08, 20.046], [2.962, 6.374, 21.167], [1.193, 0.291, 20.646], [8.178, 7.644, 22.907], [9.826, 1.182, 21.074], [9.291, 10.138, 15.745], [8.176, 5.118, 22.713], [5.175, 7.988, 17.584], [1.06, 8.51, 18.527], [3.192, 2.407, 19.258], [4.68, 7.646, 22.905], [9.925, 1.279, 23.196], [5.16, 8.603, 19.486], [7.902, 3.256, 19.91], [2.467, 9.448, 19.783], [0.98, 9.615, 16.911], [8.177, 10.369, 22.713], [6.408, 2.151, 18.93], [6.427, 5.156, 24.67], [1.233, 1.812, 19.325], [4.994, 3.286, 20.009], [1.556, 6.456, 18.861], [1.176, 10.371, 22.709], [9.724, 2.438, 18.944], [9.93, 7.967, 24.719], [4.55, 10.133, 20.487], [4.681, 9.115, 24.294], [1.175, 2.394, 22.902], [1.16, 5.378, 20.624], [4.625, 0.941, 19.022], [2.647, 4.088, 20.156], [9.907, 6.368, 21.104], [6.429, 6.529, 23.197], [4.678, 2.396, 22.904], [9.926, 6.53, 23.195], [6.428, 10.405, 24.672], [2.929, 10.408, 24.662], [8.192, 4.905, 15.582], [2.925, 2.718, 24.717], [2.963, 7.719, 17.418], [4.55, 5.192, 20.56], [3.054, 1.157, 21.081], [9.928, 2.717, 24.72], [10.375, 9.535, 19.822], [6.557, 0.198, 14.778], [8.022, 8.438, 19.864], [5.583, 0.406, 15.944], [9.441, 3.714, 17.38], [2.813, 6.22, 17.862], [5.467, 6.444, 16.392], [3.418, 2.605, 17.238], [0.118, 0.223, 16.28], [5.005, 9.566, 16.382], [1.06, 2.287, 12.472], [6.408, 5.892, 21.017], [9.079, 3.676, 15.885], [4.868, 3.564, 15.361], [8.284, 0.828, 14.758], [0.948, 0.775, 15.129], [9.692, 7.8, 18.035], [10.306, 3.679, 14.987], [8.042, 6.15, 18.833], [2.529, 5.18, 16.882], [3.724, 2.628, 15.74], [4.298, 1.168, 15.379], [8.151, 2.472, 15.603], [0.866, 2.382, 14.255], [10.32, 1.295, 17.302], [8.268, 7.647, 18.547], [7.233, 8.137, 17.546]]}, "structure_after_r2SCAN": {"cell_angstrom": [10.5, 10.5, 30.0], "elements": "Si Si Si O O O O O Si O O O O O O O O O Si O Si O O O Si O O O O O Si O Si O O Si Si O Si Si Si O O O Si O O O Si O O Si O Si Si O O O O O O O O Si O O O Si Si O Si Si Hf O O Hf Hf O Hf O O O O O O Hf O Hf O Hf Hf O O Hf Hf O O O O Hf O O Hf O O O O Hf Hf Hf O Hf O O O O O Hf O O O O O Hf O Hf Hf O Hf O O O Hf O Hf O O O O O Hf O O O O O P O P O O P O O O P O Ga O O O O O P O O Ga O P O", "tags": "10100011001001011011010010101011010110001111011001101101000110010101100012212221222112122222121212221112112111221111212111212122111122222121112111111111111111111111111111", "positions_angstrom": [[4.873, 8.129, 11.356], [5.356, 6.507, 5.896], [5.489, 1.686, 9.209], [4.18, 5.397, 5.735], [1.628, 4.806, 5.663], [1.114, 8.47, 7.83], [4.839, 2.677, 10.289], [4.866, 4.035, 12.499], [8.049, 5.33, 6.108], [6.78, 2.412, 8.561], [9.35, 1.31, 13.382], [6.089, 2.103, 6.044], [2.906, 4.525, 7.959], [3.548, 1.644, 12.337], [0.042, 10.028, 6.031], [8.738, 2.99, 11.447], [4.94, 6.724, 12.194], [6.75, 5.894, 5.302], [2.926, 5.599, 9.172], [5.728, 9.297, 12.097], [1.043, 8.726, 6.238], [5.461, 7.947, 9.851], [2.514, 9.02, 5.678], [9.442, 9.755, 8.364], [0.573, 1.759, 9.542], [4.476, 9.098, 7.582], [3.316, 8.531, 11.202], [7.927, 3.803, 6.616], [1.754, 10.228, 12.361], [8.487, 1.21, 6.813], [9.708, 4.084, 10.719], [2.019, 1.383, 10.199], [0.017, 8.71, 8.988], [10.439, 5.045, 11.832], [3.513, 2.834, 6.022], [2.073, 1.247, 11.838], [9.059, 1.405, 11.779], [0.571, 7.324, 5.577], [4.574, 1.642, 6.395], [4.758, 7.742, 8.416], [4.813, 2.526, 11.897], [10.052, 0.992, 10.56], [5.876, 0.336, 10.009], [6.033, 1.564, 12.363], [0.358, 5.767, 6.016], [0.306, 3.331, 9.78], [0.892, 9.189, 10.222], [5.62, 6.753, 7.478], [9.351, 6.058, 8.542], [1.58, 5.856, 10.042], [8.88, 4.989, 9.662], [4.083, 9.208, 6.001], [4.062, 5.196, 10.257], [1.274, 5.947, 11.647], [9.804, 0.37, 7.235], [9.667, 7.402, 9.366], [4.896, 7.964, 5.277], [0.142, 5.61, 7.637], [4.504, 1.344, 8.0], [7.973, 0.193, 11.603], [2.595, 5.381, 12.42], [0.369, 1.413, 7.94], [4.37, 0.25, 5.577], [4.128, 5.342, 11.869], [9.456, 5.36, 5.281], [1.098, 7.493, 12.149], [3.315, 7.041, 8.582], [1.762, 8.844, 11.521], [6.38, 0.179, 11.544], [8.207, 6.273, 7.428], [3.06, 4.377, 6.336], [7.349, 2.369, 7.024], [6.36, 4.646, 16.308], [10.006, 4.983, 24.812], [6.51, 7.79, 24.867], [8.416, 10.201, 20.636], [1.26, 8.941, 24.436], [10.008, 10.233, 24.813], [8.257, 3.69, 24.441], [6.427, 3.721, 17.944], [1.258, 7.471, 23.046], [1.257, 4.946, 22.854], [3.007, 4.983, 24.808], [2.631, 2.865, 14.966], [6.517, 0.498, 21.061], [3.008, 1.107, 23.338], [6.29, 1.134, 17.145], [8.26, 8.94, 24.441], [6.505, 2.54, 24.868], [6.507, 1.104, 23.343], [1.258, 3.691, 24.436], [8.256, 2.219, 23.054], [8.265, 0.876, 19.058], [3.009, 6.357, 23.338], [8.39, 4.987, 20.674], [4.766, 10.196, 22.855], [4.234, 5.986, 18.876], [3.009, 7.793, 24.863], [4.764, 4.947, 22.856], [4.758, 3.691, 24.438], [10.337, 3.964, 20.177], [3.046, 6.233, 21.32], [1.271, 0.174, 20.779], [8.259, 7.47, 23.052], [9.901, 1.037, 21.23], [9.333, 10.126, 15.796], [8.257, 4.944, 22.858], [5.284, 7.934, 17.68], [1.14, 8.444, 18.586], [3.26, 2.294, 19.368], [4.761, 7.471, 23.05], [10.006, 1.105, 23.34], [5.269, 8.53, 19.591], [7.984, 3.151, 20.026], [2.544, 9.348, 19.893], [1.008, 9.532, 16.96], [8.257, 10.194, 22.858], [6.481, 2.072, 19.04], [6.508, 4.981, 24.815], [1.306, 1.699, 19.464], [5.064, 3.169, 20.135], [1.659, 6.4, 19.02], [1.256, 10.196, 22.854], [9.808, 2.339, 19.043], [10.011, 7.792, 24.864], [4.635, 10.029, 20.609], [4.762, 8.941, 24.438], [1.256, 2.22, 23.046], [1.245, 5.266, 20.749], [4.706, 0.837, 19.149], [2.726, 3.984, 20.256], [9.99, 6.234, 21.253], [6.51, 6.354, 23.342], [4.759, 2.221, 23.048], [10.007, 6.356, 23.339], [6.509, 10.231, 24.816], [3.01, 10.233, 24.806], [8.302, 4.896, 15.751], [3.006, 2.543, 24.862], [3.065, 7.651, 17.548], [4.634, 5.065, 20.696], [3.13, 1.036, 21.219], [10.008, 2.542, 24.865], [10.46, 9.48, 19.864], [6.617, 0.215, 14.843], [8.152, 8.32, 20.012], [5.658, 0.36, 16.025], [9.531, 3.644, 17.514], [2.92, 6.161, 18.025], [5.554, 6.347, 16.558], [3.471, 2.517, 17.353], [0.168, 0.17, 16.339], [5.132, 9.493, 16.454], [1.088, 2.314, 12.535], [6.491, 5.765, 21.168], [9.168, 3.647, 16.015], [4.947, 3.49, 15.505], [8.347, 0.841, 14.811], [1.003, 0.75, 15.208], [9.796, 7.658, 18.164], [10.398, 3.634, 15.125], [8.131, 6.037, 18.981], [2.635, 5.104, 17.066], [3.785, 2.564, 15.853], [4.346, 1.097, 15.494], [8.212, 2.466, 15.711], [0.939, 2.357, 14.321], [10.391, 1.208, 17.405], [8.373, 7.531, 18.692], [7.339, 8.038, 17.698]]}, "run_times": ["melt and quench of 2 cells with the learned potential PET-MAD, 64 runs (170 atoms): 2,056 to 5,456 s each on 4 vCPUs (AMD EPYC, Intel Xeon).", "r²SCAN relaxation, 127 runs (170 atoms): 117 to 1,226 s each on 16 vCPUs (AMD EPYC, Intel Xeon).", "HSE06 single point, 4 runs (170 atoms): 515 to 1,251 s each on 16 vCPUs (AMD EPYC, Intel Xeon)."]}